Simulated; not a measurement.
{"formula": "LiPd2Ge", "space_group": "Fm-3m", "property": "relaxed structure and ground state", "method": {"name": "vdW-DF3-opt2", "program": "VASP 6.6.1", "in_general": "The crystal is relaxed with density functional theory in VASP, a plane-wave PAW code, using vdW-DF3-opt2, a nonlocal van der Waals functional, with spin. DFT starts from a learned potential's guess (PET-MAD or PET-OMat) where that lies near the starting structure, and from the starting structure too where the guess goes far. A few collinear magnetic orders are tried wherever a moment survives, and the relaxation keeps the starting symmetry unless such an order lowers it. All this is at 0 K, for perfectly ordered crystals, without zero-point energy, spin–orbit coupling or a Hubbard U. VASP gives the energies, forces and stresses, and our own optimiser moves the atoms and the cell, with the stress corrected for the finite cutoff."}, "structure": {"cell": {"a": 6.033}, "sites": [["Li", "4a", 0, 0, 0], ["Pd", "8c", 0.25, 0.25, 0.25], ["Ge", "4b", 0.5, 0.5, 0.5]], "relaxed_in": "vdW-DF3-opt2", "starting_structure": "a calculated one from the Materials Project", "before_relaxation": {"space_group": "Fm-3m", "cell": {"a": 6.024}, "sites": [["Li", "4a", 0, 0, 0], ["Pd", "8c", 0.25, 0.25, 0.25], ["Ge", "4b", 0.5, 0.5, 0.5]]}}, "values": {"volume_Å3_per_atom": 13.72, "density_g_per_cm3": 8.85, "formation_energy_eV_per_atom": -0.595, "band_gap_eV": 0.0, "magnetic_order": "none"}, "notes_on_the_results": {"notes": ["Relaxed LiPd₂Ge: space group Fm-3m, 4 atoms in the primitive cell, 13.72 Å³ per atom, 8.85 g/cm³", "Neighbours: Li has 8 Pd at 2.61 Å and 6 Ge at 3.02 Å. Pd has 4 Ge at 2.61 Å, 4 Li at 2.61 Å and 6 Pd at 3.02 Å. Ge has 8 Pd at 2.61 Å and 6 Li at 3.02 Å.", "Formation energy: −0.595 eV per atom, from bcc Li (space group Im-3m), fcc Pd (space group Fm-3m, ferromagnetic in vdW-DF3-opt2, unlike the real metal) and Ge (space group Fd-3m).", "Magnetism: no moments. No lower state came from starting with parallel or opposed spins.", "Band gap (vdW-DF3-opt2): none, so it is a metal. The density of states at the Fermi level, averaged over about 0.1 eV, is 0.44 per eV per atom."]}, "run_times": {"this_calculation": ["VASP, vdW-DF3-opt2 single point, 9 runs (light settings): from 17 s (4 atoms, 432 k-points) to 87 s (8 atoms, 256 k-points, spin-polarised) on 16 vCPUs, summing to 6.7 min.", "The learned potential PET-OMat, finite-difference Hessian to precondition DFT's relaxation, 2 runs (4 atoms): 10 s each on 4 vCPUs (Intel Xeon).", "VASP, vdW-DF3-opt2 relaxation, 2 runs (4 atoms, 3 steps): 55 s (7×7×7 k-mesh) and 86 s (2,000 k-points) on 16 vCPUs (AMD EPYC).", "VASP, vdW-DF3-opt2 single point with band energies (4 atoms, 9×9×9 k-mesh, bands at 83 k-points): 44 s on 16 vCPUs (AMD EPYC).", "Together these used 2.6 vCPU-hours."]}}